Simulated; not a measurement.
{"formula": "K2NaBiSb2", "space_group": "Ibam", "property": "orbital make-up of the electronic states", "method": {"name": "r²SCAN+rVV10, with Löwdin's projections of the states", "program": "our DFT code", "known_error": "In our tests on 61 crystals, our DFT code and VASP agreed within 0.05 eV on a centre and 1 point on a share nine times in ten, but another choice of orbitals often changes a share by 10 to 60% of itself, and typically moves a centre by 0.1 eV, or by 0.3 for an early metal's d and 0.7 for a metal's p."}, "notes": ["Our DFT code projects the states on free atoms' orbitals, made orthogonal by Löwdin's method, and our own script averages over energy, so counts and shares are approximate.", "A shell's centre is the mean energy of the middle 80% of its filled states, over all its element's atoms, and its marks are the means around their 10% and 90% points. Its count includes its share of the bonds, so a formally empty shell has one too.", "Energies are from the valence-band top, and states are counted down to −17 eV. A shell may have gaps between its marks, so its centre is a mean and needn't be a level. Weight in a distant band can pull a mark far out, and the centre too.", "The shares of the highest filled and the lowest empty state are means over any states that are degenerate with them. Those within 0.3 eV can differ, since a flatter band nearby can outweigh that state.", "The rest of the states lies in shells that aren't named, such as most elements' outer s, or in no orbital, as between the atoms. Most metals' empty p shells aren't projected on, so their neighbours' counts and shares take in part of that weight.", "These states are calculated without spin–orbit coupling, which would split Bi 6p and Sb 5p, and could mix or swap the make-up of the band edges.", "The remaining notes are on the crystal's structure and ground state.", "The ground state's two gaps alone don't show whether spin–orbit coupling has inverted the bands.", "Without spin–orbit coupling, the gap in r²SCAN+rVV10 of a compound of Pb, Bi or Po can be far wider than the real one, as it is in PbTe and Bi₂Te₃.", "With spin–orbit coupling a gap in r²SCAN+rVV10 is usually too narrow, unless the bands are inverted, so it needn't be nearer the real one than the gap without."], "structure": {"cell": {"a": 7.171, "b": 16.469, "c": 7.446}, "sites": [["K", "8j", 0.243, 0.1731, 0], ["Na", "4a", 0, 0, 0.25], ["Bi", "4b", 0.5, 0, 0.25], ["Sb", "8j", 0.2396, 0.39, 0]], "relaxed_in": "r²SCAN+rVV10", "starting_structure": "a calculated one from the Alexandria database"}, "values": {"filled_shells": {"K 3p": {"electrons_per_atom": 6.0, "centre_eV": -15.29, "lower_mark_eV": -15.3, "upper_mark_eV": -15.3}, "Bi 6s": {"electrons_per_atom": 2.0, "centre_eV": -11.11, "lower_mark_eV": -12.6, "upper_mark_eV": -3.9}, "Bi 6p": {"electrons_per_atom": 2.9, "centre_eV": null, "lower_mark_eV": null, "upper_mark_eV": -2.2}, "Sb 5s": {"electrons_per_atom": 1.8, "centre_eV": -8.74, "lower_mark_eV": -9.7, "upper_mark_eV": -6.6}, "Sb 5p": {"electrons_per_atom": 4.1, "centre_eV": -1.84, "lower_mark_eV": -3.7, "upper_mark_eV": -0.7}}, "shares_within_0.3_eV_of_the_valence_band_top_percent": {"Sb 5p": 77, "Bi 6s": 11, "Bi 6p": 3, "Sb 5s": 1, "the rest": 8}, "shares_within_0.3_eV_of_the_conduction_band_bottom_percent": {"Bi 6p": 34, "Sb 5p": 26, "Sb 5s": 9, "the rest": 32}, "shares_of_the_highest_filled_state_percent": {"Sb 5p": 79, "Bi 6s": 14, "the rest": 6}, "shares_of_the_lowest_empty_state_percent": {"Sb 5p": 28, "Bi 6p": 28, "Sb 5s": 9, "the rest": 34}}, "ground_state": {"method": "r²SCAN+rVV10", "program": "our DFT code", "energy_above_hull_meV_per_atom": 46, "magnetic_order": "none"}, "repeats": [{"of": "the analysis of the shells", "report": ["Where the record gives no value, any figure that this repeat has for it isn't a value either.", "Our own script projected VASP's r²SCAN+rVV10 states of our DFT code's structure on free atoms' orbitals, made orthogonal by Löwdin's method, so counts and shares are approximate.", "Filled states per atom, of the shells that this analysis covers, with their centre, and in brackets their mean energies around the 10% and the 90% mark: K 3p, 6.0 electrons at −15.31 eV (−15.37 to −15.26); Bi 6s, 1.9 electrons at −11.10 eV (−12.59 to −3.81); Bi 6p, 2.9 electrons at −3.52 eV (−7.73 to −2.16); Sb 5s, 1.7 electrons at −8.74 eV (−9.72 to −6.57); Sb 5p, 4.1 electrons at −1.84 eV (−3.75 to −0.68).", "Energies are from the valence-band top, and states are counted down to −17 eV. A shell may have gaps between its marks, and a little weight in a distant band can pull either one far out.", "The highest energy at which K 3p holds most of the states is −15.25 eV, and the next band begins 2.55 eV above that."]}, {"of": "the analysis of the band edges", "report": ["Where the record gives no value, any figure that this repeat has for it isn't a value either.", "Our own script projected VASP's r²SCAN+rVV10 states of our DFT code's structure on free atoms' orbitals, made orthogonal by Löwdin's method, so counts and shares are approximate.", "States within 0.3 eV of the valence-band top: 77% Sb 5p, 11% Bi 6s, 3% Bi 6p, 1% Sb 5s and 8% in other orbitals. The highest filled state itself is 79% Sb 5p, 14% Bi 6s and 6% in other orbitals.", "States within 0.3 eV of the conduction-band bottom: 34% Bi 6p, 25% Sb 5p, 9% Sb 5s and 32% in other orbitals. The lowest empty state itself is 28% Sb 5p, 28% Bi 6p, 10% Sb 5s and 35% in other orbitals.", "The analysis covers only Bi 6s, Bi 6p, Sb 5s and Sb 5p, so any other shell, such as the s of K and Na, counts among the other orbitals, however large its part."]}], "notes_on_the_results": {"notes": ["Part of Bi 6p lies far down, among the s bands, which pull its lower mark down to −7.7 eV, and can pull its centre too, which comes out at −3.51 eV, so neither is given as a value.", "The highest energy at which K 3p holds most of the states is −15.25 eV, and the next band begins 2.55 eV above that."]}, "run_times": {"this_property": ["Our DFT code, r²SCAN+rVV10 single point with density of states (12 atoms, 5×5×5 k-mesh, 9×9×9 k-mesh for the density of states): 42 s on 16 vCPUs (Intel Xeon)."]}}